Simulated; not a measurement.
{"formula": "PbTa2V2O11", "space_group": "R-3m", "property": "band gap under pressure", "method": {"name": "r²SCAN, from cells of slightly less and more volume with the shape and atoms relaxed, at 0 K", "program": "dft", "known_error": "In our tests of r²SCAN on nine mostly stiff crystals without moments, the gap's dE/d ln V was on average 1.0 eV from the measured one and its dE/dP 7 meV per GPa, though a soft crystal's error per GPa can be many times that."}, "notes": ["The slopes leave out spin–orbit coupling, which can change them.", "The remaining notes are on the crystal's structure and ground state.", "In our tests on thirteen oxides of pentavalent V, the gap in r²SCAN was from 13% narrower than the measured one to 30% wider, and more often wider.", "With spin–orbit coupling a gap in r²SCAN is usually too narrow, so it needn't be nearer the real one than the gap without."], "structure": {"cell": {"a": 5.558, "c": 27.06}, "sites": [["Pb", "3a", 0, 0, 0], ["Ta", "6c", 0, 0, 0.1292], ["V", "6c", 0, 0, 0.3933], ["O", "6c", 0, 0, 0.3331], ["O", "9d", 0.5, 0, 0.5], ["O", "18h", 0.1609, 0.8391, 0.0793]], "relaxed_in": "r²SCAN", "starting_structure": "a calculated one from the Open Quantum Materials Database"}, "values": {"gap_slope_with_pressure_meV_per_GPa": 11.9, "gap_slope_with_log_volume_eV": -1.25, "least_direct_gap_slope_with_log_volume_eV": -1.29, "hydrostatic_bulk_modulus_GPa": 105}, "ground_state": {"method": "r²SCAN", "program": "dft", "energy_above_hull_meV_per_atom": 12, "band_gap_eV": 3.1, "band_gap_with_spin_orbit_eV": 2.99, "magnetic_order": "none"}, "notes_on_the_results": {"notes": ["With 2% less and more volume (steps of 0.02 in ln V), and the shape and atoms relaxed, the pressure changes by +2.23 and −1.99 GPa, which is a bulk modulus of 105 GPa. Each 1% of volume changes a by 0.24% and c by 0.52%.", "The r²SCAN gap changes by +25 meV when squeezed and by −25 meV when stretched, so dE/d ln V is −1.25 eV and dE/dP is 11.9 meV per GPa.", "The least direct gap changes by +26 meV when squeezed and by −26 meV when stretched, so its dE/d ln V is −1.29 eV and its dE/dP is 12.3 meV per GPa."]}, "run_times": {"this_property": ["r²SCAN relaxation in a fixed cell, 5 runs (16 atoms, 196 k-points): from 8 s (3 steps) to 13 s (5 steps) on 16 vCPUs (AMD EPYC), summing to 57 s.", "r²SCAN single point with band energies, 3 runs (16 atoms, bands at 26 k-points): from 10 s (49 k-points) to 11 s (32 k-points) on 4 vCPUs (AMD EPYC), summing to 31 s.", "Together these used 17 vCPU-minutes."]}}